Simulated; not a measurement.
{"material": "amorphous Ge₀.₉Ta₀.₁O₂.₀₅ on 4H-SiC", "family": "amorphous insulators on GaN and silicon carbide", "design": {"channel": "4H-SiC", "host": "Ge", "guest": "Ta", "share": 0.1, "nitrogen": 0}, "what": "one periodic stack of amorphous Ge₀.₉Ta₀.₁O₂.₀₅ and 4H-SiC(0001), with two interfaces", "formula": "Ta4C120Ge32H24O86Si120", "method": "Quenched from the melt with the learned potential PET-MAD, and partly relaxed in r²SCAN with the channel's inner planes held. The barriers use this stack's line-up, HSE06 edges for the channel, and dielectric-dependent PBE0 edges for the vibrating glass. The channel is two mirrored halves, whose backs are capped with hydrogen and face each other across a gap.", "check_against_measurements": {"summary": "Barriers for holes were compared with 18 photoemission values from three groups, mostly of simple oxides on GaN. A change of insulator within one group's values was 0.63 eV off, against 1.03 eV for predicting no change, but among the metal oxides alone it was hardly better than predicting no change. Barriers for electrons failed the same check (1.6 eV off, no better than no change), and oxynitrides, the interface's own dipole and the other properties are unchecked.", "properties": {"barrier for holes": {"bar": "missed, with an error in a change of 0.63 eV, where 0.5 was allowed and predicting no change gives 1.03", "least_change_taken_as_resolved": "0.65 eV"}}, "failed": {"barrier for electrons": "an error in a change of 1.63 eV, against a bar of 0.50 and 1.60 for predicting no change"}}, "known_limit": "Against 12 measured cases on GaN and SiC, ten of this method's conduction edges were within about 0.8 eV, as often high as low. MgO's was about 3 eV too low, and that of an oxide of Al and Ti 1.5 eV too high. So a change in the barrier for electrons between insulators was no better than predicting none.", "caveats": ["By our own rule, a cell is partly crystallised if its cations' strongest Bragg peak is over half a perfect crystal's. Glassy ones have 0.15 to 0.4 of it, and some lie between.", "The hybrid's gaps of these glasses can miss those of real films by about 2 eV either way. Silica's is 9.9 eV against a measured 8.9 (Afanas'ev and Stesmans, 2000), and MgO's barriers on GaN are 2.3 eV for holes and 0.1 for electrons, against a measured 1.2 and 2.8 (Supardan and colleagues, 2019)."], "quench_ps": 13.8, "partly_crystallised": false, "strongest_bragg_peak_of_the_cations": 0.275, "barriers_ev": {"electrons": 0.006, "holes": 3.492}, "r2scan_gap_at_one_k_point_ev": 1.718, "largest_force_left_ev_angstrom": 0.026, "structure_from_learned_potential": {"lattice_angstrom": [[9.228, 5.328, 0.0], [-9.228, 5.328, 0.0], [0.0, 0.0, 48.583]], "sites_fractional": [["Si", 0.0009, 0.5025, 0.5641], ["Si", 0.1581, 0.8344, 0.5649], ["Si", 0.9943, 0.998, 0.5616], ["Si", 0.1672, 0.3338, 0.5654], ["Si", 0.3362, 0.673, 0.5643], ["Si", 0.3295, 0.1682, 0.5654], ["Si", 0.4981, 0.5009, 0.5623], ["Si", 0.6633, 0.8324, 0.562], ["Si", 0.4999, 0.9995, 0.5632], ["Si", 0.6729, 0.3403, 0.5652], ["Si", 0.8296, 0.669, 0.5624], ["Si", 0.827, 0.1668, 0.5646], ["C", 0.1667, 0.6701, 0.5521], ["C", 0.3303, 0.0008, 0.5527], ["C", 0.165, 0.1677, 0.5512], ["C", 0.331, 0.5014, 0.5515], ["C", 0.4997, 0.8351, 0.5496], ["C", 0.5003, 0.3333, 0.5523], ["C", 0.6635, 0.6665, 0.5495], ["C", 0.8289, 0.0014, 0.5506], ["C", 0.664, 0.1704, 0.5511], ["C", 0.8349, 0.5037, 0.5509], ["C", 0.9957, 0.8326, 0.5495], ["C", 0.9995, 0.3333, 0.5523], ["Si", 0.1667, 0.6675, 0.5128], ["Si", 0.3325, 0.0002, 0.5129], ["Si", 0.1667, 0.1673, 0.5124], ["Si", 0.3325, 0.5002, 0.5125], ["Si", 0.4998, 0.8335, 0.5116], ["Si", 0.5001, 0.3327, 0.5127], ["Si", 0.6661, 0.6667, 0.5114], ["Si", 0.8323, 0.0005, 0.512], ["Si", 0.6662, 0.1676, 0.5124], ["Si", 0.8336, 0.5004, 0.5122], ["Si", 0.9994, 0.8327, 0.5116], ["Si", 0.0001, 0.3331, 0.5129], ["C", 0.1667, 0.5, 0.4994], ["C", 0.3333, 0.8333, 0.4994], ["C", 0.1667, 1.0, 0.4994], ["C", 0.3333, 0.3333, 0.4994], ["C", 0.5, 0.6667, 0.4994], ["C", 0.5, 0.1667, 0.4994], ["C", 0.6667, 0.5, 0.4994], ["C", 0.8333, 0.8333, 0.4994], ["C", 0.6667, 1.0, 0.4994], ["C", 0.8333, 0.3333, 0.4994], ["C", 0.0, 0.6667, 0.4994], ["C", 0.0, 0.1667, 0.4994], ["Si", 0.1667, 0.5, 0.4604], ["Si", 0.3333, 0.8333, 0.4604], ["Si", 0.1667, 1.0, 0.4604], ["Si", 0.3333, 0.3333, 0.4604], ["Si", 0.5, 0.6667, 0.4604], ["Si", 0.5, 0.1667, 0.4604], ["Si", 0.6667, 0.5, 0.4604], ["Si", 0.8333, 0.8333, 0.4604], ["Si", 0.6667, 1.0, 0.4604], ["Si", 0.8333, 0.3333, 0.4604], ["Si", 0.0, 0.6667, 0.4604], ["Si", 0.0, 0.1667, 0.4604], ["C", 0.1667, 0.6667, 0.4474], ["C", 0.3333, 0.0, 0.4474], ["C", 0.1667, 0.1667, 0.4474], ["C", 0.3333, 0.5, 0.4474], ["C", 0.5, 0.8333, 0.4474], ["C", 0.5, 0.3333, 0.4474], ["C", 0.6667, 0.6667, 0.4474], ["C", 0.8333, 0.0, 0.4474], ["C", 0.6667, 0.1667, 0.4474], ["C", 0.8333, 0.5, 0.4474], ["C", 0.0, 0.8333, 0.4474], ["C", 0.0, 0.3333, 0.4474], ["Si", 0.1667, 0.6667, 0.4086], ["Si", 0.3333, 0.0, 0.4086], ["Si", 0.1667, 0.1667, 0.4086], ["Si", 0.3333, 0.5, 0.4086], ["Si", 0.5, 0.8333, 0.4086], ["Si", 0.5, 0.3333, 0.4086], ["Si", 0.6667, 0.6667, 0.4086], ["Si", 0.8333, 0.0, 0.4086], ["Si", 0.6667, 0.1667, 0.4086], ["Si", 0.8333, 0.5, 0.4086], ["Si", 0.0, 0.8333, 0.4086], ["Si", 0.0, 0.3333, 0.4086], ["C", 1.0, 0.5, 0.3957], ["C", 0.1667, 0.8333, 0.3957], ["C", 0.0, 0.0, 0.3957], ["C", 0.1667, 0.3333, 0.3957], ["C", 0.3333, 0.6667, 0.3957], ["C", 0.3333, 0.1667, 0.3957], ["C", 0.5, 0.5, 0.3957], ["C", 0.6667, 0.8333, 0.3957], ["C", 0.5, 1.0, 0.3957], ["C", 0.6667, 0.3333, 0.3957], ["C", 0.8333, 0.6667, 0.3957], ["C", 0.8333, 0.1667, 0.3957], ["Si", 1.0, 0.5, 0.3568], ["Si", 0.1667, 0.8333, 0.3568], ["Si", 0.0, 0.0, 0.3568], ["Si", 0.1667, 0.3333, 0.3568], ["Si", 0.3333, 0.6667, 0.3568], ["Si", 0.3333, 0.1667, 0.3568], ["Si", 0.5, 0.5, 0.3568], ["Si", 0.6667, 0.8333, 0.3568], ["Si", 0.5, 1.0, 0.3568], ["Si", 0.6667, 0.3333, 0.3568], ["Si", 0.8333, 0.6667, 0.3568], ["Si", 0.8333, 0.1667, 0.3568], ["C", 0.1667, 0.6667, 0.3438], ["C", 0.3333, 0.0, 0.3438], ["C", 0.1667, 0.1667, 0.3438], ["C", 0.3333, 0.5, 0.3438], ["C", 0.5, 0.8333, 0.3438], ["C", 0.5, 0.3333, 0.3438], ["C", 0.6667, 0.6667, 0.3438], ["C", 0.8333, 0.0, 0.3438], ["C", 0.6667, 0.1667, 0.3438], ["C", 0.8333, 0.5, 0.3438], ["C", 0.0, 0.8333, 0.3438], ["C", 0.0, 0.3333, 0.3438], ["H", 0.1667, 0.6667, 0.3218], ["H", 0.3333, 0.0, 0.3218], ["H", 0.1667, 0.1667, 0.3218], ["H", 0.3333, 0.5, 0.3218], ["H", 0.5, 0.8333, 0.3218], ["H", 0.5, 0.3333, 0.3218], ["H", 0.6667, 0.6667, 0.3218], ["H", 0.8333, 0.0, 0.3218], ["H", 0.6667, 0.1667, 0.3218], ["H", 0.8333, 0.5, 0.3218], ["H", 0.0, 0.8333, 0.3218], ["H", 0.0, 0.3333, 0.3218], ["Si", 0.0032, 0.5027, 0.0001], ["Si", 0.1705, 0.8367, 0.9997], ["Si", 0.0019, 0.0009, 0.0002], ["Si", 0.1657, 0.332, 0.9985], ["Si", 0.3359, 0.6699, 0.0002], ["Si", 0.3427, 0.1763, 0.9978], ["Si", 0.502, 0.5052, 0.0018], ["Si", 0.6669, 0.8362, 0.9998], ["Si", 0.504, 0.9976, 0.999], ["Si", 0.6702, 0.3369, 0.0005], ["Si", 0.8375, 0.6684, 0.9994], ["Si", 0.8342, 0.1675, 0.9999], ["C", 0.169, 0.6695, 0.0132], ["C", 0.3377, 0.0052, 0.011], ["C", 0.1715, 0.1689, 0.0119], ["C", 0.331, 0.4995, 0.0124], ["C", 0.5014, 0.8334, 0.0141], ["C", 0.5038, 0.3375, 0.0137], ["C", 0.6719, 0.671, 0.0126], ["C", 0.8352, 0.0016, 0.0131], ["C", 0.6684, 0.1682, 0.0122], ["C", 0.8365, 0.5024, 0.0132], ["C", 0.0025, 0.8351, 0.0128], ["C", 0.0016, 0.335, 0.0125], ["Si", 0.1672, 0.6673, 0.0518], ["Si", 0.3341, 0.0012, 0.0509], ["Si", 0.168, 0.1673, 0.0512], ["Si", 0.3321, 0.4995, 0.0516], ["Si", 0.5002, 0.8334, 0.052], ["Si", 0.5002, 0.3335, 0.052], ["Si", 0.6681, 0.6678, 0.0517], ["Si", 0.8333, 0.0001, 0.0517], ["Si", 0.6669, 0.1666, 0.0514], ["Si", 0.8338, 0.5005, 0.0518], ["Si", 0.0003, 0.8336, 0.0517], ["Si", 0.0004, 0.3337, 0.0515], ["C", 0.1667, 0.5, 0.0647], ["C", 0.3333, 0.8333, 0.0647], ["C", 0.1667, 1.0, 0.0647], ["C", 0.3333, 0.3333, 0.0647], ["C", 0.5, 0.6667, 0.0647], ["C", 0.5, 0.1667, 0.0647], ["C", 0.6667, 0.5, 0.0647], ["C", 0.8333, 0.8333, 0.0647], ["C", 0.6667, 1.0, 0.0647], ["C", 0.8333, 0.3333, 0.0647], ["C", 0.0, 0.6667, 0.0647], ["C", 0.0, 0.1667, 0.0647], ["Si", 0.1667, 0.5, 0.1037], ["Si", 0.3333, 0.8333, 0.1037], ["Si", 0.1667, 1.0, 0.1037], ["Si", 0.3333, 0.3333, 0.1037], ["Si", 0.5, 0.6667, 0.1037], ["Si", 0.5, 0.1667, 0.1037], ["Si", 0.6667, 0.5, 0.1037], ["Si", 0.8333, 0.8333, 0.1037], ["Si", 0.6667, 1.0, 0.1037], ["Si", 0.8333, 0.3333, 0.1037], ["Si", 0.0, 0.6667, 0.1037], ["Si", 0.0, 0.1667, 0.1037], ["C", 0.1667, 0.6667, 0.1166], ["C", 0.3333, 0.0, 0.1166], ["C", 0.1667, 0.1667, 0.1166], ["C", 0.3333, 0.5, 0.1166], ["C", 0.5, 0.8333, 0.1166], ["C", 0.5, 0.3333, 0.1166], ["C", 0.6667, 0.6667, 0.1166], ["C", 0.8333, 0.0, 0.1166], ["C", 0.6667, 0.1667, 0.1166], ["C", 0.8333, 0.5, 0.1166], ["C", 0.0, 0.8333, 0.1166], ["C", 0.0, 0.3333, 0.1166], ["Si", 0.1667, 0.6667, 0.1555], ["Si", 0.3333, 0.0, 0.1555], ["Si", 0.1667, 0.1667, 0.1555], ["Si", 0.3333, 0.5, 0.1555], ["Si", 0.5, 0.8333, 0.1555], ["Si", 0.5, 0.3333, 0.1555], ["Si", 0.6667, 0.6667, 0.1555], ["Si", 0.8333, 0.0, 0.1555], ["Si", 0.6667, 0.1667, 0.1555], ["Si", 0.8333, 0.5, 0.1555], ["Si", 0.0, 0.8333, 0.1555], ["Si", 0.0, 0.3333, 0.1555], ["C", 1.0, 0.5, 0.1683], ["C", 0.1667, 0.8333, 0.1683], ["C", 0.0, 0.0, 0.1683], ["C", 0.1667, 0.3333, 0.1683], ["C", 0.3333, 0.6667, 0.1683], ["C", 0.3333, 0.1667, 0.1683], ["C", 0.5, 0.5, 0.1683], ["C", 0.6667, 0.8333, 0.1683], ["C", 0.5, 1.0, 0.1683], ["C", 0.6667, 0.3333, 0.1683], ["C", 0.8333, 0.6667, 0.1683], ["C", 0.8333, 0.1667, 0.1683], ["Si", 1.0, 0.5, 0.2073], ["Si", 0.1667, 0.8333, 0.2073], ["Si", 0.0, 0.0, 0.2073], ["Si", 0.1667, 0.3333, 0.2073], ["Si", 0.3333, 0.6667, 0.2073], ["Si", 0.3333, 0.1667, 0.2073], ["Si", 0.5, 0.5, 0.2073], ["Si", 0.6667, 0.8333, 0.2073], ["Si", 0.5, 1.0, 0.2073], ["Si", 0.6667, 0.3333, 0.2073], ["Si", 0.8333, 0.6667, 0.2073], ["Si", 0.8333, 0.1667, 0.2073], ["C", 0.1667, 0.6667, 0.2203], ["C", 0.3333, 0.0, 0.2203], ["C", 0.1667, 0.1667, 0.2203], ["C", 0.3333, 0.5, 0.2203], ["C", 0.5, 0.8333, 0.2203], ["C", 0.5, 0.3333, 0.2203], ["C", 0.6667, 0.6667, 0.2203], ["C", 0.8333, 0.0, 0.2203], ["C", 0.6667, 0.1667, 0.2203], ["C", 0.8333, 0.5, 0.2203], ["C", 0.0, 0.8333, 0.2203], ["C", 0.0, 0.3333, 0.2203], ["H", 0.1667, 0.6667, 0.2423], ["H", 0.3333, 0.0, 0.2423], ["H", 0.1667, 0.1667, 0.2423], ["H", 0.3333, 0.5, 0.2423], ["H", 0.5, 0.8333, 0.2423], ["H", 0.5, 0.3333, 0.2423], ["H", 0.6667, 0.6667, 0.2423], ["H", 0.8333, 0.0, 0.2423], ["H", 0.6667, 0.1667, 0.2423], ["H", 0.8333, 0.5, 0.2423], ["H", 0.0, 0.8333, 0.2423], ["H", 0.0, 0.3333, 0.2423], ["Ge", 0.4995, 0.8337, 0.6181], ["O", 0.6326, 0.995, 0.8179], ["O", 0.8029, 0.5943, 0.8432], ["O", 0.1376, 0.0747, 0.7632], ["Ta", 0.0472, 0.9169, 0.6252], ["O", 0.5268, 0.1412, 0.6382], ["O", 0.3697, 0.9462, 0.7408], ["O", 0.6847, 0.9421, 0.8867], ["O", 0.2169, 0.5409, 0.8249], ["O", 0.2767, 0.6157, 0.8887], ["O", 0.0247, 0.6694, 0.9163], ["Ge", 0.6852, 0.1336, 0.6261], ["O", 0.2036, 0.9426, 0.6466], ["O", 0.5171, 0.0463, 0.8724], ["Ge", 0.0115, 0.6706, 0.9518], ["O", 0.9634, 0.126, 0.9165], ["Ge", 0.4839, 0.0109, 0.8068], ["O", 0.1839, 0.3379, 0.5993], ["Ge", 0.3833, 0.991, 0.6533], ["O", 0.5114, 0.9799, 0.9663], ["O", 0.1272, 0.8391, 0.5976], ["O", 0.1899, 0.187, 0.8228], ["O", 0.2655, 0.8389, 0.8747], ["Ge", 0.3305, 0.8637, 0.7087], ["O", 0.3274, 0.8431, 0.8025], ["Ge", 0.6449, 0.6547, 0.9139], ["O", 0.5694, 0.1177, 0.778], ["O", 0.5089, 0.6888, 0.6403], ["O", 0.732, 0.8026, 0.8221], ["O", 0.8247, 0.8087, 0.9129], ["Ge", 0.862, 0.4395, 0.6214], ["O", 0.0915, 0.1038, 0.638], ["Ge", 0.626, 0.4949, 0.8575], ["O", 0.9357, 0.5858, 0.6457], ["O", 0.3715, 0.2102, 0.9638], ["Ge", 0.8242, 0.6328, 0.664], ["O", 0.3739, 0.8229, 0.6451], ["O", 0.6548, 0.9676, 0.6378], ["O", 0.4361, 0.7884, 0.6982], ["Ge", 0.5042, 0.1287, 0.7462], ["O", 0.7006, 0.3602, 0.599], ["O", 0.2459, 0.2462, 0.7081], ["O", 0.1465, 0.73, 0.7037], ["Ge", 0.8551, 0.9698, 0.8961], ["O", 0.5805, 0.6013, 0.7381], ["O", 0.5895, 0.3251, 0.8667], ["Ge", 0.1747, 0.4956, 0.8603], ["O", 0.8061, 0.6684, 0.5961], ["O", 0.433, 0.2469, 0.7488], ["O", 0.3566, 0.6928, 0.5972], ["Ge", 0.1323, 0.4407, 0.7521], ["O", 0.0149, 0.9003, 0.8084], ["Ge", 0.4942, 0.8175, 0.9489], ["O", 0.343, 0.677, 0.9667], ["O", 0.548, 0.3828, 0.6976], ["Ge", 0.5307, 0.3749, 0.9527], ["O", 0.8049, 0.6592, 0.698], ["Ta", 0.4716, 0.8572, 0.8838], ["O", 0.8541, 0.6675, 0.9653], ["Ge", 0.6658, 0.5238, 0.7195], ["O", 0.1981, 0.6044, 0.769], ["O", 0.7623, 0.4714, 0.7411], ["O", 0.9401, 0.338, 0.7522], ["O", 0.8644, 0.7951, 0.6446], ["Ge", 0.1412, 0.6783, 0.8902], ["O", 0.9132, 0.4337, 0.6977], ["Ge", 0.2618, 0.2306, 0.7444], ["O", 0.4683, 0.7487, 0.8497], ["O", 0.5085, 0.507, 0.5966], ["O", 0.4376, 0.5519, 0.6875], ["O", 0.1569, 0.3294, 0.8678], ["Ge", 0.1471, 0.1659, 0.8584], ["O", 0.1445, 0.3108, 0.9645], ["Ge", 0.198, 0.6611, 0.8026], ["O", 0.486, 0.6542, 0.7919], ["O", 0.0057, 0.5155, 0.9662], ["O", 0.3866, 0.0193, 0.6886], ["O", 0.6005, 0.4701, 0.9216], ["O", 0.9797, 0.979, 0.5944], ["O", 0.423, 0.8691, 0.9203], ["O", 0.9744, 0.019, 0.8668], ["Ge", 0.4423, 0.1489, 0.8606], ["O", 0.2273, 0.3542, 0.7623], ["Ge", 0.3847, 0.3704, 0.6857], ["O", 0.5209, 0.7103, 0.9209], ["Ge", 0.6301, 0.6895, 0.7696], ["O", 0.0314, 0.5307, 0.8674], ["O", 0.5111, 0.498, 0.8316], ["O", 0.6572, 0.1908, 0.7243], ["Ge", 0.5367, 0.6731, 0.8275], ["O", 0.8159, 0.2936, 0.6429], ["Ta", 0.8883, 0.7027, 0.8116], ["O", 0.0236, 0.6446, 0.8051], ["O", 0.7208, 0.8801, 0.7676], ["Ge", 0.0767, 0.0784, 0.7969], ["Ge", 0.241, 0.2483, 0.6225], ["O", 0.3562, 0.3363, 0.6499], ["O", 0.617, 0.621, 0.8783], ["Ge", 0.9882, 0.1531, 0.9517], ["Ge", 0.8212, 0.3536, 0.7293], ["O", 0.6482, 0.8106, 0.5961], ["O", 0.2871, 0.1468, 0.8735], ["O", 0.5046, 0.5079, 0.9683], ["O", 0.8104, 0.1669, 0.5975], ["O", 0.1965, 0.5577, 0.6648], ["O", 0.3181, 0.1732, 0.5993], ["O", 0.6545, 0.8343, 0.9664], ["O", 0.9257, 0.1038, 0.7992], ["O", 0.003, 0.5064, 0.5977], ["O", 0.9983, 0.007, 0.9664], ["O", 0.5135, 0.9869, 0.5965], ["Ge", 0.3877, 0.6659, 0.6704], ["Ge", 0.1017, 0.5501, 0.6951], ["O", 0.7578, 0.6402, 0.7825], ["O", 0.6571, 0.5277, 0.6467], ["O", 0.8429, 0.1649, 0.9661], ["O", 0.1827, 0.486, 0.7179], ["Ta", 0.6467, 0.6465, 0.6195], ["Ge", 0.7522, 0.9551, 0.8014], ["O", 0.4289, 0.1158, 0.825], ["O", 0.6669, 0.3471, 0.9666], ["O", 0.1594, 0.8261, 0.9659]]}, "structure_after_r2scan": {"lattice_angstrom": [[9.228, 5.328, 0.0], [-9.228, 5.328, 0.0], [0.0, 0.0, 48.583]], "sites_fractional": [["Si", 0.0005, 0.5002, 0.5643], ["Si", 0.1583, 0.833, 0.5654], ["Si", 0.994, 0.9965, 0.562], ["Si", 0.1669, 0.3323, 0.5653], ["Si", 0.3353, 0.6704, 0.5643], ["Si", 0.3284, 0.1655, 0.5654], ["Si", 0.4966, 0.4977, 0.5621], ["Si", 0.6628, 0.8303, 0.5625], ["Si", 0.4997, 0.9979, 0.5636], ["Si", 0.672, 0.3375, 0.5652], ["Si", 0.8295, 0.6667, 0.5625], ["Si", 0.8268, 0.1638, 0.5646], ["C", 0.1661, 0.6684, 0.5524], ["C", 0.3304, 0.999, 0.553], ["C", 0.1642, 0.1659, 0.5513], ["C", 0.3306, 0.4998, 0.5515], ["C", 0.4993, 0.8335, 0.55], ["C", 0.4994, 0.3309, 0.5525], ["C", 0.663, 0.6645, 0.5498], ["C", 0.8286, 0.9989, 0.5509], ["C", 0.6637, 0.1682, 0.5513], ["C", 0.8345, 0.5018, 0.5511], ["C", 0.9958, 0.8312, 0.5499], ["C", 0.9988, 0.3313, 0.5525], ["Si", 0.1665, 0.6673, 0.5128], ["Si", 0.3325, 0.9998, 0.513], ["Si", 0.1664, 0.1668, 0.5124], ["Si", 0.3324, 0.4999, 0.5124], ["Si", 0.4999, 0.8333, 0.5118], ["Si", 0.5, 0.3321, 0.5127], ["Si", 0.666, 0.6664, 0.5115], ["Si", 0.8321, 0.9999, 0.5121], ["Si", 0.666, 0.1672, 0.5124], ["Si", 0.8337, 0.5002, 0.5122], ["Si", 0.9994, 0.8324, 0.5118], ["Si", 0.0, 0.3327, 0.5129], ["C", 0.1667, 0.5, 0.4994], ["C", 0.3333, 0.8333, 0.4994], ["C", 0.1667, 1.0, 0.4994], ["C", 0.3333, 0.3333, 0.4994], ["C", 0.5, 0.6667, 0.4994], ["C", 0.5, 0.1667, 0.4994], ["C", 0.6667, 0.5, 0.4994], ["C", 0.8333, 0.8333, 0.4994], ["C", 0.6667, 1.0, 0.4994], ["C", 0.8333, 0.3333, 0.4994], ["C", 0.0, 0.6667, 0.4994], ["C", 0.0, 0.1667, 0.4994], ["Si", 0.1667, 0.5, 0.4604], ["Si", 0.3333, 0.8333, 0.4604], ["Si", 0.1667, 1.0, 0.4604], ["Si", 0.3333, 0.3333, 0.4604], ["Si", 0.5, 0.6667, 0.4604], ["Si", 0.5, 0.1667, 0.4604], ["Si", 0.6667, 0.5, 0.4604], ["Si", 0.8333, 0.8333, 0.4604], ["Si", 0.6667, 1.0, 0.4604], ["Si", 0.8333, 0.3333, 0.4604], ["Si", 0.0, 0.6667, 0.4604], ["Si", 0.0, 0.1667, 0.4604], ["C", 0.1667, 0.6667, 0.4474], ["C", 0.3333, 0.0, 0.4474], ["C", 0.1667, 0.1667, 0.4474], ["C", 0.3333, 0.5, 0.4474], ["C", 0.5, 0.8333, 0.4474], ["C", 0.5, 0.3333, 0.4474], ["C", 0.6667, 0.6667, 0.4474], ["C", 0.8333, 0.0, 0.4474], ["C", 0.6667, 0.1667, 0.4474], ["C", 0.8333, 0.5, 0.4474], ["C", 0.0, 0.8333, 0.4474], ["C", 0.0, 0.3333, 0.4474], ["Si", 0.1667, 0.6667, 0.4086], ["Si", 0.3333, 0.0, 0.4086], ["Si", 0.1667, 0.1667, 0.4086], ["Si", 0.3333, 0.5, 0.4086], ["Si", 0.5, 0.8333, 0.4086], ["Si", 0.5, 0.3333, 0.4086], ["Si", 0.6667, 0.6667, 0.4086], ["Si", 0.8333, 0.0, 0.4086], ["Si", 0.6667, 0.1667, 0.4086], ["Si", 0.8333, 0.5, 0.4086], ["Si", 0.0, 0.8333, 0.4086], ["Si", 0.0, 0.3333, 0.4086], ["C", 1.0, 0.5, 0.3957], ["C", 0.1667, 0.8333, 0.3957], ["C", 0.0, 0.0, 0.3957], ["C", 0.1667, 0.3333, 0.3957], ["C", 0.3333, 0.6667, 0.3957], ["C", 0.3333, 0.1667, 0.3957], ["C", 0.5, 0.5, 0.3957], ["C", 0.6667, 0.8333, 0.3957], ["C", 0.5, 1.0, 0.3957], ["C", 0.6667, 0.3333, 0.3957], ["C", 0.8333, 0.6667, 0.3957], ["C", 0.8333, 0.1667, 0.3957], ["Si", 1.0, 0.5, 0.3568], ["Si", 0.1667, 0.8333, 0.3568], ["Si", 0.0, 0.0, 0.3568], ["Si", 0.1667, 0.3333, 0.3568], ["Si", 0.3333, 0.6667, 0.3568], ["Si", 0.3333, 0.1667, 0.3568], ["Si", 0.5, 0.5, 0.3568], ["Si", 0.6667, 0.8333, 0.3568], ["Si", 0.5, 1.0, 0.3568], ["Si", 0.6667, 0.3333, 0.3568], ["Si", 0.8333, 0.6667, 0.3568], ["Si", 0.8333, 0.1667, 0.3568], ["C", 0.1667, 0.6667, 0.3438], ["C", 0.3333, 0.0, 0.3438], ["C", 0.1667, 0.1667, 0.3438], ["C", 0.3333, 0.5, 0.3438], ["C", 0.5, 0.8333, 0.3438], ["C", 0.5, 0.3333, 0.3438], ["C", 0.6667, 0.6667, 0.3438], ["C", 0.8333, 0.0, 0.3438], ["C", 0.6667, 0.1667, 0.3438], ["C", 0.8333, 0.5, 0.3438], ["C", 0.0, 0.8333, 0.3438], ["C", 0.0, 0.3333, 0.3438], ["H", 0.1667, 0.6667, 0.3218], ["H", 0.3333, 0.0, 0.3218], ["H", 0.1667, 0.1667, 0.3218], ["H", 0.3333, 0.5, 0.3218], ["H", 0.5, 0.8333, 0.3218], ["H", 0.5, 0.3333, 0.3218], ["H", 0.6667, 0.6667, 0.3218], ["H", 0.8333, 0.0, 0.3218], ["H", 0.6667, 0.1667, 0.3218], ["H", 0.8333, 0.5, 0.3218], ["H", 0.0, 0.8333, 0.3218], ["H", 0.0, 0.3333, 0.3218], ["Si", 0.0023, 0.5005, 0.0005], ["Si", 0.1694, 0.8345, 1.0], ["Si", 0.001, 0.9987, 0.0006], ["Si", 0.1645, 0.3298, 0.9988], ["Si", 0.3348, 0.6673, 0.0004], ["Si", 0.3405, 0.1735, 0.9984], ["Si", 0.5015, 0.5034, 0.0017], ["Si", 0.6665, 0.8344, 0.0], ["Si", 0.5026, 0.9964, 0.9994], ["Si", 0.6693, 0.3347, 0.0008], ["Si", 0.8371, 0.6663, 0.9995], ["Si", 0.8336, 0.1659, 0.0001], ["C", 0.1686, 0.6677, 0.0132], ["C", 0.3366, 0.0032, 0.0111], ["C", 0.1701, 0.1668, 0.0122], ["C", 0.3308, 0.4978, 0.0124], ["C", 0.5007, 0.8319, 0.0141], ["C", 0.5028, 0.3359, 0.0137], ["C", 0.6712, 0.6694, 0.0125], ["C", 0.8342, 0.9998, 0.0131], ["C", 0.6676, 0.1664, 0.0123], ["C", 0.8356, 0.5003, 0.0132], ["C", 0.0018, 0.8333, 0.0128], ["C", 0.001, 0.3334, 0.0126], ["Si", 0.1671, 0.6669, 0.0518], ["Si", 0.3337, 0.0007, 0.051], ["Si", 0.1678, 0.1669, 0.0513], ["Si", 0.3319, 0.499, 0.0516], ["Si", 0.5001, 0.8331, 0.052], ["Si", 0.5001, 0.3333, 0.052], ["Si", 0.6681, 0.6675, 0.0516], ["Si", 0.833, 0.9997, 0.0518], ["Si", 0.6669, 0.1663, 0.0515], ["Si", 0.8336, 0.5001, 0.0519], ["Si", 0.0, 0.8332, 0.0517], ["Si", 0.0003, 0.3334, 0.0516], ["C", 0.1667, 0.5, 0.0647], ["C", 0.3333, 0.8333, 0.0647], ["C", 0.1667, 1.0, 0.0647], ["C", 0.3333, 0.3333, 0.0647], ["C", 0.5, 0.6667, 0.0647], ["C", 0.5, 0.1667, 0.0647], ["C", 0.6667, 0.5, 0.0647], ["C", 0.8333, 0.8333, 0.0647], ["C", 0.6667, 1.0, 0.0647], ["C", 0.8333, 0.3333, 0.0647], ["C", 0.0, 0.6667, 0.0647], ["C", 0.0, 0.1667, 0.0647], ["Si", 0.1667, 0.5, 0.1037], ["Si", 0.3333, 0.8333, 0.1037], ["Si", 0.1667, 1.0, 0.1037], ["Si", 0.3333, 0.3333, 0.1037], ["Si", 0.5, 0.6667, 0.1037], ["Si", 0.5, 0.1667, 0.1037], ["Si", 0.6667, 0.5, 0.1037], ["Si", 0.8333, 0.8333, 0.1037], ["Si", 0.6667, 1.0, 0.1037], ["Si", 0.8333, 0.3333, 0.1037], ["Si", 0.0, 0.6667, 0.1037], ["Si", 0.0, 0.1667, 0.1037], ["C", 0.1667, 0.6667, 0.1166], ["C", 0.3333, 0.0, 0.1166], ["C", 0.1667, 0.1667, 0.1166], ["C", 0.3333, 0.5, 0.1166], ["C", 0.5, 0.8333, 0.1166], ["C", 0.5, 0.3333, 0.1166], ["C", 0.6667, 0.6667, 0.1166], ["C", 0.8333, 0.0, 0.1166], ["C", 0.6667, 0.1667, 0.1166], ["C", 0.8333, 0.5, 0.1166], ["C", 0.0, 0.8333, 0.1166], ["C", 0.0, 0.3333, 0.1166], ["Si", 0.1667, 0.6667, 0.1555], ["Si", 0.3333, 0.0, 0.1555], ["Si", 0.1667, 0.1667, 0.1555], ["Si", 0.3333, 0.5, 0.1555], ["Si", 0.5, 0.8333, 0.1555], ["Si", 0.5, 0.3333, 0.1555], ["Si", 0.6667, 0.6667, 0.1555], ["Si", 0.8333, 0.0, 0.1555], ["Si", 0.6667, 0.1667, 0.1555], ["Si", 0.8333, 0.5, 0.1555], ["Si", 0.0, 0.8333, 0.1555], ["Si", 0.0, 0.3333, 0.1555], ["C", 1.0, 0.5, 0.1683], ["C", 0.1667, 0.8333, 0.1683], ["C", 0.0, 0.0, 0.1683], ["C", 0.1667, 0.3333, 0.1683], ["C", 0.3333, 0.6667, 0.1683], ["C", 0.3333, 0.1667, 0.1683], ["C", 0.5, 0.5, 0.1683], ["C", 0.6667, 0.8333, 0.1683], ["C", 0.5, 1.0, 0.1683], ["C", 0.6667, 0.3333, 0.1683], ["C", 0.8333, 0.6667, 0.1683], ["C", 0.8333, 0.1667, 0.1683], ["Si", 1.0, 0.5, 0.2073], ["Si", 0.1667, 0.8333, 0.2073], ["Si", 0.0, 0.0, 0.2073], ["Si", 0.1667, 0.3333, 0.2073], ["Si", 0.3333, 0.6667, 0.2073], ["Si", 0.3333, 0.1667, 0.2073], ["Si", 0.5, 0.5, 0.2073], ["Si", 0.6667, 0.8333, 0.2073], ["Si", 0.5, 1.0, 0.2073], ["Si", 0.6667, 0.3333, 0.2073], ["Si", 0.8333, 0.6667, 0.2073], ["Si", 0.8333, 0.1667, 0.2073], ["C", 0.1667, 0.6667, 0.2203], ["C", 0.3333, 0.0, 0.2203], ["C", 0.1667, 0.1667, 0.2203], ["C", 0.3333, 0.5, 0.2203], ["C", 0.5, 0.8333, 0.2203], ["C", 0.5, 0.3333, 0.2203], ["C", 0.6667, 0.6667, 0.2203], ["C", 0.8333, 0.0, 0.2203], ["C", 0.6667, 0.1667, 0.2203], ["C", 0.8333, 0.5, 0.2203], ["C", 0.0, 0.8333, 0.2203], ["C", 0.0, 0.3333, 0.2203], ["H", 0.1667, 0.6667, 0.2423], ["H", 0.3333, 0.0, 0.2423], ["H", 0.1667, 0.1667, 0.2423], ["H", 0.3333, 0.5, 0.2423], ["H", 0.5, 0.8333, 0.2423], ["H", 0.5, 0.3333, 0.2423], ["H", 0.6667, 0.6667, 0.2423], ["H", 0.8333, 0.0, 0.2423], ["H", 0.6667, 0.1667, 0.2423], ["H", 0.8333, 0.5, 0.2423], ["H", 0.0, 0.8333, 0.2423], ["H", 0.0, 0.3333, 0.2423], ["Ge", 0.4886, 0.8258, 0.6192], ["O", 0.6359, 0.9583, 0.8185], ["O", 0.8132, 0.5645, 0.845], ["O", 0.1487, 0.0498, 0.7645], ["Ta", 0.0522, 0.9206, 0.6255], ["O", 0.5305, 0.1413, 0.6396], ["O", 0.3775, 0.9144, 0.74], ["O", 0.6939, 0.9226, 0.885], ["O", 0.2186, 0.5102, 0.8274], ["O", 0.2819, 0.5924, 0.8915], ["O", 0.0341, 0.6634, 0.9165], ["Ge", 0.681, 0.1243, 0.6255], ["O", 0.2095, 0.9587, 0.6479], ["O", 0.5244, 0.0162, 0.8722], ["Ge", 0.0122, 0.6665, 0.9521], ["O", 0.9598, 0.1151, 0.9169], ["Ge", 0.4902, 0.9798, 0.8076], ["O", 0.1854, 0.3377, 0.5994], ["Ge", 0.384, 0.9884, 0.6532], ["O", 0.5078, 0.9772, 0.9665], ["O", 0.1297, 0.8389, 0.5985], ["O", 0.1954, 0.1614, 0.8237], ["O", 0.2724, 0.8083, 0.8735], ["Ge", 0.3348, 0.8409, 0.7071], ["O", 0.3319, 0.8124, 0.8046], ["Ge", 0.6482, 0.6435, 0.9138], ["O", 0.5727, 0.0821, 0.7782], ["O", 0.5033, 0.6794, 0.6409], ["O", 0.74, 0.7704, 0.8236], ["O", 0.8288, 0.7957, 0.9146], ["Ge", 0.8604, 0.4283, 0.6212], ["O", 0.0886, 0.1069, 0.6381], ["Ge", 0.6366, 0.4671, 0.8597], ["O", 0.9301, 0.5694, 0.6466], ["O", 0.3671, 0.2049, 0.9642], ["Ge", 0.827, 0.629, 0.6638], ["O", 0.3593, 0.8186, 0.6438], ["O", 0.6462, 0.9584, 0.6387], ["O", 0.4447, 0.7707, 0.6965], ["Ge", 0.5108, 0.0958, 0.7461], ["O", 0.6992, 0.3551, 0.5993], ["O", 0.2556, 0.222, 0.7087], ["O", 0.1509, 0.7046, 0.7033], ["Ge", 0.8621, 0.9557, 0.8969], ["O", 0.5863, 0.5633, 0.7396], ["O", 0.5966, 0.2963, 0.869], ["Ge", 0.1832, 0.4708, 0.8631], ["O", 0.8051, 0.6646, 0.5966], ["O", 0.4411, 0.2155, 0.7491], ["O", 0.3551, 0.6865, 0.5974], ["Ge", 0.1419, 0.415, 0.7524], ["O", 0.0223, 0.871, 0.8096], ["Ge", 0.4939, 0.8167, 0.95], ["O", 0.3435, 0.6731, 0.9668], ["O", 0.556, 0.355, 0.697], ["Ge", 0.5262, 0.3666, 0.9532], ["O", 0.8116, 0.6372, 0.6988], ["Ta", 0.4788, 0.827, 0.8851], ["O", 0.8547, 0.6638, 0.9652], ["Ge", 0.6746, 0.4952, 0.7191], ["O", 0.2024, 0.5712, 0.7714], ["O", 0.7709, 0.4415, 0.7405], ["O", 0.9496, 0.3099, 0.7522], ["O", 0.8788, 0.7965, 0.6466], ["Ge", 0.1469, 0.657, 0.8914], ["O", 0.9219, 0.4013, 0.6976], ["Ge", 0.2717, 0.2034, 0.7448], ["O", 0.4707, 0.7093, 0.8514], ["O", 0.5032, 0.4983, 0.5968], ["O", 0.4483, 0.5275, 0.6897], ["O", 0.1798, 0.3103, 0.8701], ["Ge", 0.1588, 0.1434, 0.8596], ["O", 0.1427, 0.3073, 0.9647], ["Ge", 0.2033, 0.63, 0.8048], ["O", 0.4934, 0.6186, 0.7936], ["O", 0.0054, 0.512, 0.9665], ["O", 0.3864, 0.0013, 0.6892], ["O", 0.5957, 0.4587, 0.9218], ["O", 0.9783, 0.9771, 0.5949], ["O", 0.4253, 0.8589, 0.92], ["O", 0.9865, 0.0003, 0.8687], ["Ge", 0.4514, 0.1201, 0.8612], ["O", 0.2381, 0.3288, 0.7622], ["Ge", 0.3929, 0.3451, 0.6857], ["O", 0.5283, 0.7073, 0.9193], ["Ge", 0.6355, 0.6513, 0.771], ["O", 0.0363, 0.5005, 0.8704], ["O", 0.5207, 0.4651, 0.8336], ["O", 0.6668, 0.1585, 0.7252], ["Ge", 0.5445, 0.6393, 0.8293], ["O", 0.816, 0.2826, 0.6426], ["Ta", 0.8942, 0.6725, 0.8133], ["O", 0.0305, 0.6153, 0.8072], ["O", 0.7269, 0.8419, 0.7689], ["Ge", 0.0837, 0.0488, 0.798], ["Ge", 0.2401, 0.2459, 0.6221], ["O", 0.3589, 0.3257, 0.65], ["O", 0.6369, 0.606, 0.8782], ["Ge", 0.9872, 0.1492, 0.952], ["Ge", 0.8298, 0.323, 0.729], ["O", 0.6459, 0.8055, 0.5969], ["O", 0.296, 0.1184, 0.8739], ["O", 0.5056, 0.5041, 0.9681], ["O", 0.8089, 0.1583, 0.5976], ["O", 0.2055, 0.5317, 0.6653], ["O", 0.3133, 0.1661, 0.5995], ["O", 0.653, 0.8315, 0.9663], ["O", 0.9299, 0.0698, 0.8], ["O", 0.0026, 0.502, 0.598], ["O", 0.997, 0.0034, 0.9667], ["O", 0.5142, 0.9854, 0.5971], ["Ge", 0.3948, 0.6346, 0.6718], ["Ge", 0.1078, 0.5252, 0.6951], ["O", 0.7627, 0.6028, 0.7843], ["O", 0.6563, 0.5336, 0.6477], ["O", 0.8424, 0.162, 0.9662], ["O", 0.1959, 0.4726, 0.7189], ["Ta", 0.6429, 0.6405, 0.6184], ["Ge", 0.7574, 0.9199, 0.8022], ["O", 0.4416, 0.0908, 0.8254], ["O", 0.664, 0.3421, 0.967], ["O", 0.1584, 0.8226, 0.9661]]}, "definitions": "The barrier for holes is the channel's valence edge less the insulator's, and that for electrons is the insulator's conduction edge less the channel's. By our own rule, the glass's valence edge passes over one filled level for every 20 anions, which in oxides usually puts it 0.2 to 0.7 eV under the highest, and with nitrogen can put it further. Its conduction edge passes over up to as many empty levels that are spread over fewer than ten atoms.", "run_times": ["r²SCAN and HSE06 on the channel's crystal (8 atoms): 8 s on 16 vCPUs (Intel Xeon).", "melt, quench and vibrations of the glass with PET-MAD, 6 runs (113 atoms): 2,566 to 3,112 s each on 4 vCPUs (AMD EPYC).", "r²SCAN relaxation of the glass in the DFT code, 6 runs (113 atoms): 136 to 574 s each on 16 vCPUs (AMD EPYC, Intel Xeon).", "levels of the glass in the DFT code, once with HSE06 and twice with dielectric-dependent PBE0, 6 runs (113 atoms): 417 to 1,131 s each on 16 vCPUs (AMD EPYC, Intel Xeon).", "melt and quench of the insulator on the channel with PET-MAD, 10 runs (290 atoms): 890 to 2,941 s each on 16 vCPUs (AMD EPYC, Intel Xeon).", "r²SCAN relaxation of the stack in the DFT code, 10 runs (386 atoms): 218 to 754 s each on 16 vCPUs (AMD EPYC, Intel Xeon)."]}